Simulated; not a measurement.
{"formula": "La2IrZn", "space_group": "Amm2", "property": "optical response and colour of a metal", "method": {"name": "r²SCAN", "program": "dft", "known_error": "In our tests on 21 metals, its reflectance near 633 nm missed the measured one by 4 percentage points in the median, but by 19 to 28 in copper, TiN and AuAl₂, and in an earlier test by 38 in VN."}, "notes": ["The spectrum is that of independent particles, without local fields or spin–orbit coupling. The free electrons' damping isn't calculated, but taken as 0.1 eV. The transitions between bands are smeared by 0.1 eV, and their lifetimes, which would smooth peaks and dips, are left out.", "A reflectance is a flat surface's at normal incidence, and the colour is that of its mirror reflection in daylight. They and ε are means over polarisations. The film is free-standing and has that mean ε, and the sunlight is AM1.5G. The sphere is far smaller than the wavelength, and a value for a range is a mean over photon energy. The dip is the lowest clear local minimum from 390 to 750 nm, and its place is only rough.", "r²SCAN misplaces the f levels of La, so the transitions from or to them are unreliable.", "The lowest plasmon is taken as the first energy at which ε₁ rises through zero with an ε₂ under 2, or under 5 if that zero is sharp. The strongest peak of energy loss can lie far higher. Over 8 eV ε₁ often grazes zero, so the plasmon can be many eV wide, and another zero could have counted. Its energy hasn't been tested against measurement."], "values": {"unscreened_plasma_energy_of_free_electrons_eV": 3.57, "least_unscreened_plasma_energy_over_polarisations_eV": 3.12, "polarisation_of_plasmon_and_onset": "along b", "lowest_plasmon_eV": 12.22, "interband_onset_eV": null, "reflectance_percent": {"450 nm": 48, "550 nm": 51, "633 nm": 51, "650 nm": 51}, "permittivity_at_633_nm": {"ε1": 1.4, "ε2": 17}, "dip_in_reflectance": {"wavelength_nm": 470, "reflectance_percent": 47}, "interband_ε2": {"0.5 eV": 91, "0.75 eV": 55, "1 eV": 33, "1.25 eV": 19, "1.5 eV": 17, "2 eV": 18, "3 eV": 15, "5 eV": 6.7}, "colour_CIELAB": {"L*": 77, "a*": 0, "b*": 3, "C*": 3}, "sunlight_absorbed_by_an_opaque_piece_percent": 42, "daylight_through_a_10_nm_film_percent": 27, "width_of_hyperbolic_range_eV": 0.0, "absorption_of_a_small_sphere_in_water_um2_per_um3": {"400 to 700 nm": 17, "700 to 1350 nm": 6.5}, "mean_interband_ε2_from_800_to_2500_nm": 38}, "structure": {"cell": {"a": 4.519, "b": 4.103, "c": 11.123}, "sites": [["La", "2a", 0, 0, 0], ["La", "2b", 0.5, 0, 0.2716], ["Ir", "2a", 0, 0, 0.6951], ["Zn", "2b", 0.5, 0, 0.5672]], "relaxed_in": "r²SCAN", "starting_structure": "a calculated one from the Alexandria database"}, "ground_state": {"method": "r²SCAN", "program": "dft", "energy_above_hull_meV_per_atom": 52, "magnetic_order": "none"}, "notes_on_the_results": {"notes": ["The free electrons' plasma energy is 3.57 eV (3.7 along a, 3.8 along b and 3.1 along c). The plasmon is given for light polarised along b, where the crystal conducts best. That polarisation's ε₁ first rises through zero at 1.59 eV, but with an ε₂ of 21 that is too damped to count as a plasmon. The lowest zero that is sharp, or has little loss, is the plasmon at 12.22 eV.", "For light polarised along b, the ε₂ of the transitions between bands is already over 1 at 0.3 eV, the lowest energy that is looked at, so no onset is given. A clear window, in which it stays under 1 just above the plasmon, is looked for only where the plasmon lies under 5 eV.", "At 633 nm, by axis, ε is −1.7 + 13i along a, −1.5 + 18i along b and 7.6 + 21i along c. Depending on the polarisation, it reflects 49% along a, 54% along b and 50% along c, a contrast of 5 points.", "The absorption of a small sphere of it in water has no strong, clear peak between 0.5 and 5 eV, but rises to 77 μm² per μm³ by 5 eV. The sphere's plasmon needs ε₁ near −3.5 and a small ε₂.", "From 1.35 eV to 2.40 eV, ε₁ is negative for one polarisation and positive for another, and that is the widest of several such stretches. But to count as hyperbolic it has to be larger in size than ε₂ in both, and no such range is 0.05 eV wide. Within that stretch it comes nearest at 1.76 eV, where ε is −5.9 + 12i along a, −2.3 + 22i along b and 7.6 + 16i along c.", "The remaining notes are on the crystal's structure and ground state.", "Another structure of this formula, one from Alexandria in space group P2_1/m, lies 37 meV per atom below the crystal."]}, "run_times": {"this_property": ["r²SCAN single point with independent-particle optics (4 atoms, 576 k-points, 86 bands, k·p interpolation between the k-points): 1.7 min on 4 vCPUs (Intel Xeon)."]}}